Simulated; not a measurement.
{"material": "amorphous Hf₆₂Al₃₈ oxide", "family": "optical oxide films and glasses", "design": {"base": "Hf", "second": "Al", "second_percent": 38, "third": null, "third_percent": 0, "fourth": null, "fourth_percent": 0}, "nominal_atomic_percent": {"Al": 13.52, "Hf": 22.06, "O": 64.41}, "method": "One cell of this glass, which learned potentials quenched from the melt and DFT then relaxed. One cell's values scatter about the glass's. Springs kept the hot anions from pairing. So fast a quench leaves more disorder than a real glass has, and the composition may really crystallise or unmix. VASP then calculated the cells in r²SCAN+rVV10 at one k-point, without spin. A cell counts as relaxed if no force is over 0.15 eV/Å. A learned potential proposes how the ions follow a strain or a field, and directions in which it slides are pinned. That can leave one cell's modulus a fifth too high. The moduli are Voigt's averages, an upper bound. Neighbours are counted within 1.32 times the cation's usual distance to its three nearest anions, and their means are over the cations. The mean bond length averages each kind of bond's median. The formation energy is from the elements' crystals and molecules, whose runs had their own cutoff and k-meshes, with no correction. The electrons' responses are plain r²SCAN's. The spectrum is of independent electrons on a finer mesh, with the empty bands raised by HSE06's shift. Tauc's line is fitted where α is 30,000 to 200,000 per cm, and no gap is given where it ends well below the cells' lowest transitions. The index is at 633 nm, from ε∞ in a finite field, with that spectrum's dispersion.", "check_against_measurements": {"summary": "Against measurements on dense films and bulk glasses of oxides and oxynitrides, this method's mean error, and its root-mean-square error in a change, were: density 1% low and 5% (45 cases); Young's modulus 18% low and 21% (29 cases); index 1% high and 3% (34 cases); dielectric constant κ 3% low and 37% (76 cases); Tauc gap 13% low and 23% (31 cases, and 1 with no value). Over amorphous materials of all sorts, they were 1% high and 2% for 50 bond lengths, and 1% high and 13% for 53 coordination numbers. No formation energy or thermal conductivity was compared.", "properties": {"density": {"bar": "met", "least_change_taken_as_resolved": "12%"}, "Young's modulus": {"bar": "missed, with an error in a change of 21% (23% among films), against a bar of 11% and 64% for predicting no change", "least_change_taken_as_resolved": "26%"}, "refractive index": {"bar": "missed, with an error in a change of 4.1% among films, against a bar of 3.5% and 19% for predicting no change", "least_change_taken_as_resolved": "7%"}, "dielectric constant κ": {"bar": "missed, with an error in a change of 37% (45% among films), against a bar of 15% and 90% for predicting no change", "least_change_taken_as_resolved": "57%"}, "Tauc gap": {"bar": "missed, with an error in a change of 23%, against a bar of 9% and 39% for predicting no change", "least_change_taken_as_resolved": "26%"}, "mean bond length": {"bar": "missed, with an error in a change of 2.7% among films, against a bar of 2% and 22% for predicting no change", "least_change_taken_as_resolved": "4%"}, "mean coordination number": {"bar": "missed, with an error in a change of 13% (15% among films), against a bar of 10% and 69% for predicting no change", "least_change_taken_as_resolved": "17%"}}}, "atoms_in_the_cell": {"Al": 14, "Hf": 23, "O": 67}, "density_g_per_cm3": 7.626, "youngs_modulus_gpa": 159.644, "mean_coordination": 5.757, "mean_bond_length_angstrom": 2.022, "formation_energy_ev_per_atom": -3.547, "bulk_modulus_gpa": 126.514, "shear_modulus_gpa": 61.892, "failures": [], "structure_from_the_learned_potential": {"cubic_cell_side_angstrom": 10.677, "positions_angstrom": {"Al": [[2.569, 6.022, 8.807], [0.418, 6.043, 6.45], [5.172, 1.234, 4.915], [0.232, 9.221, 6.282], [7.844, 5.116, 9.472], [0.601, 10.218, 3.765], [6.73, 5.593, 1.46], [9.175, 8.292, 10.197], [5.124, 4.442, 9.827], [6.617, 10.64, 9.673], [3.223, 9.278, 4.509], [10.503, 1.971, 6.369], [2.412, 9.366, 8.763], [1.246, 6.576, 3.43]], "Hf": [[1.229, 9.049, 1.016], [10.322, 5.686, 1.11], [2.663, 4.372, 0.955], [5.71, 9.363, 6.891], [2.941, 1.159, 3.003], [3.269, 1.426, 10.13], [6.145, 8.934, 1.708], [3.732, 6.5, 6.039], [0.83, 3.482, 3.912], [8.739, 0.131, 1.344], [6.207, 2.319, 8.06], [0.336, 3.816, 9.11], [8.237, 7.352, 7.425], [5.095, 4.297, 4.001], [8.293, 2.972, 3.141], [3.138, 2.997, 7.01], [8.364, 4.324, 6.183], [9.842, 0.103, 8.705], [4.762, 7.683, 9.543], [8.408, 7.193, 3.517], [5.857, 2.083, 1.273], [4.063, 7.118, 2.737], [8.251, 10.256, 4.89]], "O": [[5.03, 2.285, 6.283], [4.374, 3.265, 0.368], [4.628, 3.615, 8.341], [10.194, 4.776, 7.345], [3.636, 4.417, 5.478], [8.578, 6.787, 9.451], [4.577, 7.759, 0.912], [3.698, 5.512, 10.202], [4.258, 6.354, 7.963], [7.666, 9.062, 3.353], [3.663, 0.394, 4.707], [3.988, 0.927, 1.351], [2.172, 9.907, 2.797], [0.763, 5.409, 4.819], [9.666, 3.007, 5.112], [8.396, 6.239, 5.274], [0.919, 1.329, 3.682], [10.533, 2.037, 8.203], [1.179, 5.267, 10.384], [6.599, 0.204, 1.632], [7.964, 2.168, 1.346], [7.055, 3.861, 4.638], [8.159, 8.885, 0.863], [5.968, 9.196, 10.321], [2.638, 7.293, 4.337], [1.771, 2.742, 10.563], [2.12, 7.441, 1.953], [9.414, 4.454, 10.223], [10.335, 10.001, 10.46], [1.591, 9.612, 5.231], [0.895, 9.738, 7.921], [6.79, 3.596, 9.61], [6.455, 3.991, 2.181], [8.608, 1.003, 3.473], [6.416, 6.975, 2.489], [4.111, 5.114, 2.366], [1.948, 6.547, 7.093], [6.311, 7.875, 8.073], [3.005, 1.37, 8.183], [2.531, 7.737, 9.496], [10.294, 7.019, 2.941], [9.976, 9.217, 4.635], [4.649, 8.987, 3.241], [4.197, 8.531, 5.859], [7.895, 2.667, 7.157], [2.535, 3.098, 2.796], [2.309, 10.274, 10.349], [4.146, 9.347, 8.373], [2.087, 4.302, 8.198], [5.101, 2.162, 3.404], [10.47, 10.012, 2.171], [9.99, 3.728, 2.585], [10.236, 7.581, 6.703], [10.578, 7.558, 0.361], [6.493, 0.253, 7.937], [8.424, 5.806, 1.844], [7.566, 8.747, 6.108], [1.415, 2.646, 5.903], [6.324, 0.062, 5.305], [9.789, 0.287, 6.43], [5.118, 6.228, 4.526], [7.535, 5.373, 7.69], [8.852, 9.052, 8.541], [8.244, 0.606, 9.971], [1.271, 5.116, 2.331], [6.294, 5.795, 10.435], [5.49, 1.32, 9.958]]}}, "structure_relaxed_by_dft": {"cubic_cell_side_angstrom": 10.655, "positions_angstrom": {"Al": [[2.541, 6.018, 8.809], [0.412, 6.029, 6.438], [5.161, 1.232, 4.9], [0.227, 9.192, 6.268], [7.826, 5.102, 9.462], [0.599, 10.189, 3.748], [6.694, 5.59, 1.468], [9.156, 8.274, 10.175], [5.106, 4.442, 9.797], [6.611, 10.618, 9.657], [3.219, 9.26, 4.509], [10.464, 1.975, 6.362], [2.411, 9.368, 8.74], [1.247, 6.556, 3.427]], "Hf": [[1.239, 9.012, 0.995], [10.298, 5.668, 1.125], [2.666, 4.375, 0.957], [5.701, 9.34, 6.874], [2.943, 1.142, 2.982], [3.273, 1.438, 10.101], [6.129, 8.934, 1.697], [3.719, 6.478, 6.04], [0.849, 3.473, 3.901], [8.73, 0.126, 1.349], [6.193, 2.304, 8.041], [0.332, 3.809, 9.091], [8.207, 7.332, 7.414], [5.057, 4.271, 3.991], [8.277, 2.977, 3.133], [3.123, 2.983, 6.994], [8.341, 4.316, 6.156], [9.817, 0.101, 8.684], [4.752, 7.661, 9.531], [8.385, 7.199, 3.498], [5.86, 2.097, 1.255], [4.062, 7.113, 2.742], [8.23, 10.247, 4.884]], "O": [[5.022, 2.288, 6.263], [4.361, 3.265, 0.366], [4.603, 3.594, 8.329], [10.175, 4.756, 7.328], [3.598, 4.401, 5.468], [8.558, 6.768, 9.434], [4.555, 7.766, 0.916], [3.689, 5.516, 10.189], [4.245, 6.329, 7.96], [7.649, 9.073, 3.326], [3.645, 0.401, 4.709], [3.99, 0.921, 1.327], [2.175, 9.87, 2.783], [0.769, 5.396, 4.815], [9.643, 3.006, 5.09], [8.388, 6.213, 5.24], [0.925, 1.327, 3.645], [10.519, 2.03, 8.191], [1.177, 5.272, 10.356], [6.592, 0.218, 1.587], [7.968, 2.174, 1.337], [7.02, 3.844, 4.631], [8.144, 8.852, 0.872], [5.979, 9.163, 10.282], [2.635, 7.268, 4.335], [1.764, 2.744, 10.554], [2.117, 7.4, 1.951], [9.389, 4.441, 10.208], [10.313, 9.97, 10.439], [1.584, 9.584, 5.216], [0.885, 9.709, 7.904], [6.762, 3.59, 9.601], [6.445, 3.982, 2.176], [8.597, 1.002, 3.46], [6.385, 6.976, 2.498], [4.131, 5.116, 2.342], [1.933, 6.541, 7.098], [6.292, 7.841, 8.048], [2.992, 1.341, 8.148], [2.516, 7.743, 9.494], [10.274, 6.991, 2.934], [9.945, 9.189, 4.622], [4.641, 8.985, 3.25], [4.184, 8.504, 5.853], [7.891, 2.653, 7.143], [2.581, 3.103, 2.815], [2.305, 10.272, 10.323], [4.144, 9.337, 8.356], [2.087, 4.289, 8.188], [5.103, 2.139, 3.382], [10.453, 9.971, 2.162], [9.976, 3.732, 2.572], [10.203, 7.561, 6.688], [10.552, 7.537, 0.363], [6.492, 0.248, 7.92], [8.392, 5.805, 1.844], [7.546, 8.713, 6.072], [1.398, 2.637, 5.886], [6.308, 0.063, 5.3], [9.756, 0.29, 6.414], [5.114, 6.194, 4.535], [7.519, 5.347, 7.678], [8.822, 9.028, 8.517], [8.231, 0.606, 9.953], [1.278, 5.09, 2.337], [6.268, 5.795, 10.417], [5.481, 1.321, 9.924]]}}, "run_times": ["melt and quench on the learned potential PET-MAD-S 1.6 (with VASP's single points, to correct its pressure), 4 runs (101 to 104 atoms): 3,769 to 8,519 s each on 4 vCPUs (AMD EPYC, Intel Xeon).", "r²SCAN+rVV10 relaxation in VASP, 6 runs (101 to 104 atoms): 342 to 562 s each on 16 vCPUs (AMD EPYC, Intel Xeon).", "r²SCAN response to a field in VASP, 4 runs (101 to 104 atoms): 656 to 1,629 s each on 16 vCPUs (AMD EPYC, Intel Xeon).", "r²SCAN+rVV10 force constants in VASP, 4 runs (101 to 104 atoms): 468 to 982 s each on 16 vCPUs (AMD EPYC, Intel Xeon).", "r²SCAN+rVV10 elastic constants in VASP, 6 runs (101 to 104 atoms): 790 to 1,553 s each on 16 vCPUs (AMD EPYC, Intel Xeon).", "HSE06 levels in VASP, 4 runs (101 to 104 atoms): 134 to 232 s each on 16 vCPUs (AMD EPYC, Intel Xeon).", "r²SCAN optical spectrum in VASP, 4 runs (101 to 104 atoms): 490 to 878 s each on 16 vCPUs (AMD EPYC, Intel Xeon).", "melt and quench on the learned potential PET-MAD-S 1.6, 2 runs (104 atoms): 3,423 to 3,674 s each on 4 vCPUs (Intel Xeon)."]}